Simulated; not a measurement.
{"formula": "RbMgNpTe3", "space_group": "Cmcm", "property": "magnetic ground state among collinear orders", "method": {"name": "r²SCAN+rVV10", "program": "dft", "known_error": "On compounds of Ce, Yb and the actinides in our tests, it told rightly whether a magnet has a net moment or is an antiferromagnet in 29 of 41, and gave moments to 30 of 43 that have no magnetic order."}, "notes": ["The moments are spins alone, and a site's is that within a sphere whose radius is about 0.4 of its atom's shortest bond.", "The values with spin–orbit coupling rest on a further run, with no atom moved and the spins started along c. All the others leave it out. A small change in an actinide's spin doesn't show that the coupling matters little.", "A partly filled 5f shell has several states in r²SCAN, and a calculation can end in one that is up to 0.1 eV per atom above the lowest, with another gap and another ranking of the magnetic orders.", "The moments on neptunium are the spins alone, without the orbital moment, which opposes the spin and is usually as large or larger. The real moments on neptunium, and their order, may be quite different, or they may vanish.", "With moments on an open 5f shell, the gap in r²SCAN+rVV10 was typically one to two thirds of HSE06's in our tests, both without spin–orbit coupling, which may narrow them.", "With spin–orbit coupling a gap in r²SCAN+rVV10 is usually too narrow, so it needn't be nearer the real one than the gap without."], "caution": "Some of these results are doubtful; see the notes after them.", "values": {"magnetic_order": "ferromagnetic", "kind_of_order_is_decided_in_this_method": false, "net_moment_μB_per_formula_unit": 4.0, "magnetisation_T": 0.21, "site_moments_μB": {"Np": 3.86}, "with_spin_orbit": {"sizes_of_spin_moments_μB": {"Np": 3.73}, "net_spin_moment_μB_per_formula_unit": 3.88}, "without_it_on_the_same_k_points": {"sizes_of_spin_moments_μB": {"Np": 3.86}, "net_spin_moment_μB_per_formula_unit": 4.0}, "list_of_orders": [{"order": "parallel spins", "energy_meV_per_magnetic_atom": 0}, {"order": "spins opposed in none of the Np–Np pairs at 4.60 Å, none at 6.02 Å and all at 8.27 Å", "energy_meV_per_magnetic_atom": 0.6}, {"order": "spins opposed in none of the Np–Np pairs at 4.60 Å, half at 6.02 Å and none at 8.27 Å", "energy_meV_per_magnetic_atom": 1.2}, {"order": "spins opposed in all of the Np–Np pairs at 4.60 Å, none at 6.02 Å and half at 8.27 Å", "energy_meV_per_magnetic_atom": 2.3}, {"order": "spins opposed in all of the Np–Np pairs at 4.60 Å, all at 6.02 Å and half at 8.27 Å", "energy_meV_per_magnetic_atom": 3.1}]}, "structure": {"cell": {"a": 4.599, "b": 15.884, "c": 12.049}, "sites": [["Rb", "4c", 0, 0.2528, 0.25], ["Mg", "4c", 0, 0.5372, 0.25], ["Np", "4a", 0, 0, 0], ["Te", "4c", 0, 0.9324, 0.25], ["Te", "8f", 0, 0.3692, 0.5576]], "relaxed_in": "r²SCAN+rVV10", "starting_structure": "a calculated one from the Open Quantum Materials Database"}, "ground_state": {"method": "r²SCAN+rVV10", "program": "dft", "energy_above_hull_meV_per_atom": 12}, "notes_on_the_results": {"notes": ["By their coarse meshes of k-points, the list's energies can be several meV off.", "The magnetic order is undecided, since the lowest states are too close to rank with confidence. One of them has opposed spins and no net moment, and the values are for another. The pairs that Te bridges at over 140° are Np–Te–Np at 6.02 Å (141°).", "This is the lowest state found from nine collinear starts. The list's distances and energies, per Np, are from rougher runs with fewer k-points, on the structure relaxed from parallel spins. With the full k-points, and relaxed only where that promised a gain, the best other state lies 0.1 meV per Np higher. The gap depends on the order: in r²SCAN+rVV10 and on the same k-points, another state, with opposed spins and no net moment, has a gap that is 0.07 eV wider. In the rougher runs, an opposed order at +2.6 meV per Np has a gap in r²SCAN+rVV10 that is 0.49 eV wider than parallel spins'. The list leaves out further states, from +2.6 up.", "A run with spin–orbit coupling can settle in several states, so it was started both afresh and from the saved density of a run without the coupling. The start from the density gives the values with the coupling, since it ended 175 meV per Np atom below the fresh start, which had a gap of 0.41 eV. These starts can't rule out a still lower state. Each run that read the density was on the DFT code, and its time includes a repeat of the run that saved it."]}}